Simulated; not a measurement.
{"formula": "PrCo2P2", "space_group": "I4/mmm", "property": "magnetic ground state among collinear orders", "method": {"name": "r²SCAN", "program": "our DFT code", "known_error": "On metals of V to Ni other than oxides and halides in our tests, it told rightly whether a magnet has a net moment or is an antiferromagnet in 82 of 96, made strong magnets' net moments 14% too large on average, and gave moments to 13 of 22 that have no magnetic order. Its competing phases and elements may have used one too. Put on one zero, their energies agreed within 0.13 meV per atom in nine of ten, but about one magnetic run in fifty ended in another state."}, "notes": ["The moments are spins alone, and a site's is that within a sphere whose radius is about 0.4 of its atom's shortest bond.", "The polarisation is averaged over about 0.1 eV.", "Moments that are too large can reverse the polarisation's sign, as they do in iron.", "Pr is calculated as trivalent, with its 4f electrons held in the core, so their moment and levels are left out. Its PAW file is pslibrary's, regenerated with an added f projector that was set by agreement with VASP.", "r²SCAN puts the magnetic metals Cr, Fe and Co too low in energy beside many of their compounds, so one that has been made can seem unstable, most of all where that element is among its competing phases.", "In our tests r²SCAN made most magnetic metals' net moments too large, a few by over half. A weak moment can be several times too large, and even a large one may not be real."], "caution": "Some of these results are doubtful; see the notes after them.", "values": {"magnetic_order_without_4f_moments": "ferromagnetic", "kind_of_order_is_decided_in_this_method": true, "net_moment_without_4f_moments_μB_per_formula_unit": 1.71, "magnetisation_without_4f_moments_T": 0.26, "site_moments_without_4f_moments_μB": {"Co": 0.84}, "spin_polarisation_at_fermi_level_percent_without_4f_moments": 10, "list_of_orders": [{"order": "parallel spins", "energy_meV_per_magnetic_atom": 0}, {"order": "spins opposed in none of the Co–Co pairs at 2.72 Å and all at 5.20 Å", "energy_meV_per_magnetic_atom": 6.7}, {"order": "spins opposed in 1/4 of the Co–Co pairs at 2.72 Å and none at 5.20 Å", "energy_meV_per_magnetic_atom": 41}, {"order": "spins opposed in half of the Co–Co pairs at 2.72 Å and all at 5.20 Å", "energy_meV_per_magnetic_atom": 80}, {"order": "spins opposed in all of the Co–Co pairs at 2.72 Å and none at 5.20 Å (0.3 μB on Co)", "energy_meV_per_magnetic_atom": 161}]}, "structure": {"cell": {"a": 3.849, "c": 10.407}, "sites": [["Pr", "2a", 0, 0, 0], ["Co", "4d", 0, 0.5, 0.25], ["P", "4e", 0, 0, 0.3545]], "relaxed_in": "r²SCAN", "starting_structure": "a calculated one from the Materials Project"}, "measured": ["The measured magnetic order of its Pr atoms is antiferromagnetic, of both Pr and Co moments, at 1.5 K, by neutron diffraction, on a polycrystal (Tan et al., Physical Review B, 2017). The calculation holds the 4f electrons of Pr in the core, and so leaves out their moments. Where those moments order, they can change the other spins' order too, so the calculated order may be one that the real crystal has only when it is warmer.", "The measured ordered moment of its Co atoms is 0.82 μB, at 1.5 K, by neutron diffraction, on a polycrystal (Tan et al., Physical Review B, 2017).", "The measured ordered moment of its Pr atoms is 2.75 μB, at 1.5 K, by neutron diffraction, on a polycrystal (Tan et al., Physical Review B, 2017). The calculation holds the 4f electrons of Pr in the core, and so leaves out their moments.", "A real order can be non-collinear, or repeat over a longer distance than any of the few arrangements that are calculated.", "An ordered moment that is measured by neutrons includes the orbital part, and in an antiferromagnet is lowered by zero-point fluctuations of the spins, while a calculated one is the spin within a sphere."], "ground_state": {"method": "r²SCAN", "program": "our DFT code", "energy_above_hull_meV_per_atom": 1}, "notes_on_the_results": {"notes": ["By their coarse meshes of k-points, the list's energies can be several meV off.", "Learned potentials relaxed some other structures of this formula and put them higher, and DFT didn't calculate them, so one may still be lower.", "This is the lowest state found from ten collinear starts. The list's distances and energies, per Co, are from rougher runs with fewer k-points, on the structure relaxed from parallel spins. With the full k-points, and relaxed only where that promised a gain, the best other state lies 6.3 meV per Co higher. The list leaves out further states, from +82 up."]}}